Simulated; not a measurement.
{"series": "Competing phases: rutile TiO₂ with n times 1 La for Ti and 1 Cl for O, in the lowest arrangement found, stress-free", "what_changes": "the share", "about": "These values are gathered from the members' own records, and the series may have further members that aren't given here. A pair of members is compared in the methods that have both. The methods disagree on it if two put it in opposite orders, each by more than any stated margin, and it's otherwise too close to tell if one is within that margin. Signs are counted likewise. A percentage is null where the mean size is within the margin. Agreement between methods doesn't show that they're right.", "quantities": [{"quantity": "the anatase phase's energy over the rutile one's, in meV per formula unit", "methods_and_checks": [{"for": ["n = 0"], "about": "DFT in VASP at 0 K, in small ordered cells, from structures that the learned potential PET-MAD proposed. Each functional has its own relaxations, but for HSE06, which is on the r²SCAN+rVV10 structures. Of the checks against measurements that bear on such cells, r²SCAN+rVV10 passed none and missed 1, as the members' records say. Every method here puts undoped anatase, brookite and α-PbO₂-type TiO₂ below rutile, though all three are measured to lie above it."}, {"for": ["n = 1 in 16 formula units, Ti₁₅LaO₃₁Cl", "n = 1 in 8 formula units, Ti₇LaO₁₅Cl", "n = 2 in 8 formula units, Ti₆La₂O₁₄Cl₂"], "about": "DFT in VASP at 0 K, in small ordered cells, from structures that the learned potential PET-MAD proposed. Each functional has its own relaxations, but for HSE06, which is on the r²SCAN+rVV10 structures. Of the checks against measurements that bear on such cells, r²SCAN+rVV10 passed none and missed 1, as the members' records say. A doped cell is one arrangement in one shape of cell, either of which can decide the sign of a change. Every method here puts undoped anatase, brookite and α-PbO₂-type TiO₂ below rutile, though all three are measured to lie above it."}], "members": [{"member": "n = 0", "r²SCAN+rVV10": -4.3, "PBEsol": -62.8, "LDA": -34.6, "HSE06": -91.3}, {"member": "n = 1 in 16 formula units, Ti₁₅LaO₃₁Cl", "note": "The anatase cell ends in another form in PBEsol than in r²SCAN+rVV10 and the LDA, so their values are for different structures, in which some distances differ by about 2.9 Å or more, even at one volume. HSE06's energy for the anatase cell isn't for the form that r²SCAN+rVV10 kept, but for another of that functional's relaxed forms, which HSE06 puts 24 meV per formula unit lower.", "r²SCAN+rVV10": 38.8, "PBEsol": -15.1, "LDA": 6.5, "HSE06": -55.3}, {"member": "n = 1 in 8 formula units, Ti₇LaO₁₅Cl", "note": "The anatase cell is partly rebuilt, since its framework has 3 bonds that the ideal phase lacks.", "r²SCAN+rVV10": 93.9, "PBEsol": 50.2, "LDA": 70.3, "HSE06": 41.4}, {"member": "n = 2 in 8 formula units, Ti₆La₂O₁₄Cl₂", "note": "The rutile cell ends in another form in PBEsol than in r²SCAN+rVV10 and the LDA, so their values are for different structures, in which some distances differ by about 1.7 Å or more, even at one volume. From some starts the learned potential relaxed the rutile cell into another structure, which it put about 17 meV per formula unit lower, so that cell is probably only metastable. The rutile cell is partly rebuilt, since in r²SCAN+rVV10, PBEsol and the LDA its framework has 2 bonds that the ideal phase lacks. The functionals end in different forms of the rutile cell, whose framework's bonds number 45 in r²SCAN+rVV10, 43 in PBEsol and 46 in the LDA. From some starts the learned potential relaxed the anatase cell into another structure, which it put about 100 meV per formula unit lower, so that cell is probably only metastable. The anatase cell is partly rebuilt, since its framework has 2 bonds that the ideal phase lacks. HSE06's energy for the rutile cell isn't for the form that r²SCAN+rVV10 kept, but for another of that functional's relaxed forms, which HSE06 puts 21 meV per formula unit lower.", "r²SCAN+rVV10": 24.0, "PBEsol": -11.1, "LDA": 13.5, "HSE06": -1.8}], "agreement": {"margin": 1.5, "all methods": {"on_each_member's_sign": {"agree": 2, "disagree": 2}, "on_each_pair's_order": {"agree": 5, "disagree": 1}}, "PBEsol against r²SCAN+rVV10": {"on_each_member's_sign": {"agree": 2, "disagree": 2}, "on_each_pair's_order": {"agree": 5, "disagree": 1}, "mean_difference": -47.8, "mean_absolute_difference_as_percent_of_the_mean_size": 118.8, "mean_absolute_difference_in_changes_between_members_as_percent_of_their_mean_size": 26.0}, "LDA against r²SCAN+rVV10": {"on_each_member's_sign": {"agree": 4, "disagree": 0}, "on_each_pair's_order": {"agree": 5, "disagree": 1}, "mean_difference": -24.2, "mean_absolute_difference_as_percent_of_the_mean_size": 60.1, "mean_absolute_difference_in_changes_between_members_as_percent_of_their_mean_size": 23.3}, "HSE06 against r²SCAN+rVV10": {"on_each_member's_sign": {"agree": 2, "disagree": 2}, "on_each_pair's_order": {"agree": 5, "disagree": 1}, "mean_difference": -64.8, "mean_absolute_difference_as_percent_of_the_mean_size": 161.1, "mean_absolute_difference_in_changes_between_members_as_percent_of_their_mean_size": 77.4}}}, {"quantity": "the α-PbO₂-type phase's energy over the rutile one's, in meV per formula unit", "methods_and_checks": [{"for": ["n = 0"], "about": "DFT in VASP at 0 K, in small ordered cells, from structures that the learned potential PET-MAD proposed. Each functional has its own relaxations, but for HSE06, which is on the r²SCAN+rVV10 structures. Of the checks against measurements that bear on such cells, r²SCAN+rVV10 passed none and missed 1, as the members' records say. Every method here puts undoped anatase, brookite and α-PbO₂-type TiO₂ below rutile, though all three are measured to lie above it."}, {"for": ["n = 1 in 16 formula units, Ti₁₅LaO₃₁Cl", "n = 1 in 8 formula units, Ti₇LaO₁₅Cl", "n = 2 in 8 formula units, Ti₆La₂O₁₄Cl₂"], "about": "DFT in VASP at 0 K, in small ordered cells, from structures that the learned potential PET-MAD proposed. Each functional has its own relaxations, but for HSE06, which is on the r²SCAN+rVV10 structures. Of the checks against measurements that bear on such cells, r²SCAN+rVV10 passed none and missed 1, as the members' records say. A doped cell is one arrangement in one shape of cell, either of which can decide the sign of a change. Every method here puts undoped anatase, brookite and α-PbO₂-type TiO₂ below rutile, though all three are measured to lie above it."}], "members": [{"member": "n = 0", "r²SCAN+rVV10": -26.6, "PBEsol": -22.4, "LDA": -28.5, "HSE06": -6.2}, {"member": "n = 1 in 16 formula units, Ti₁₅LaO₃₁Cl", "note": "The α-PbO₂-type cell is partly rebuilt, since its framework has 3 bonds that the ideal phase lacks.", "r²SCAN+rVV10": -43.2, "PBEsol": -30.7, "LDA": -47.2, "HSE06": -15.4}, {"member": "n = 1 in 8 formula units, Ti₇LaO₁₅Cl", "note": "From some starts the learned potential relaxed the α-PbO₂-type cell into another structure, which it put about 16 meV per formula unit lower, so that cell is probably only metastable. The α-PbO₂-type cell is partly rebuilt, since its framework has 3 bonds that the ideal phase lacks.", "r²SCAN+rVV10": 9.0, "PBEsol": 18.7, "LDA": -9.3, "HSE06": 56.0}, {"member": "n = 2 in 8 formula units, Ti₆La₂O₁₄Cl₂", "note": "The rutile cell ends in another form in PBEsol than in r²SCAN+rVV10 and the LDA, so their values are for different structures, in which some distances differ by about 1.7 Å or more, even at one volume. From some starts the learned potential relaxed the rutile cell into another structure, which it put about 17 meV per formula unit lower, so that cell is probably only metastable. The rutile cell is partly rebuilt, since in r²SCAN+rVV10, PBEsol and the LDA its framework has 2 bonds that the ideal phase lacks. The functionals end in different forms of the rutile cell, whose framework's bonds number 45 in r²SCAN+rVV10, 43 in PBEsol and 46 in the LDA. The α-PbO₂-type cell is partly rebuilt, since its framework has 6 bonds that the ideal phase lacks. HSE06's energy for the rutile cell isn't for the form that r²SCAN+rVV10 kept, but for another of that functional's relaxed forms, which HSE06 puts 21 meV per formula unit lower.", "r²SCAN+rVV10": -129.3, "PBEsol": -119.8, "LDA": -130.5, "HSE06": -104.4}], "agreement": {"margin": 1.5, "all methods": {"on_each_member's_sign": {"agree": 3, "disagree": 1}, "on_each_pair's_order": {"agree": 6, "disagree": 0}}, "PBEsol against r²SCAN+rVV10": {"on_each_member's_sign": {"agree": 4, "disagree": 0}, "on_each_pair's_order": {"agree": 6, "disagree": 0}, "mean_difference": 8.98, "mean_absolute_difference_as_percent_of_the_mean_size": 17.3, "mean_absolute_difference_in_changes_between_members_as_percent_of_their_mean_size": 5.8}, "LDA against r²SCAN+rVV10": {"on_each_member's_sign": {"agree": 3, "disagree": 1}, "on_each_pair's_order": {"agree": 6, "disagree": 0}, "mean_difference": -6.35, "mean_absolute_difference_as_percent_of_the_mean_size": 12.2, "mean_absolute_difference_in_changes_between_members_as_percent_of_their_mean_size": 12.4}, "HSE06 against r²SCAN+rVV10": {"on_each_member's_sign": {"agree": 4, "disagree": 0}, "on_each_pair's_order": {"agree": 6, "disagree": 0}, "mean_difference": 30.0, "mean_absolute_difference_as_percent_of_the_mean_size": 57.7, "mean_absolute_difference_in_changes_between_members_as_percent_of_their_mean_size": 19.2}}}]}